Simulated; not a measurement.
{"formula": "KNa2SbF6", "space_group": "R3", "property": "refractive index and optical absorption", "method": {"name": "r²SCAN by independent particles, moved to HSE06's gap, without excitons, local fields, phonons or spin–orbit coupling", "program": "dft", "known_error": "In our tests on 54 crystals with direct gaps over 1.2 eV, it missed the refractive index measured below the gap by 3% on average, while Abbe numbers were about a quarter too high, and absorption near the edge was often only half the measured."}, "notes": ["If p, d or f levels of Sb form a band edge, spin–orbit coupling mixes them, which can shrink the spread between polarisations.", "The onsets rest on HSE06's gap, which is too narrow in such halides, and leave out excitons, which lower a real edge and so take back part of that error. In our tests on five, that gap lay from 1.5 eV under the measured edge of absorption to 0.3 above it.", "Coordinates of k are in the reciprocal axes of the conventional cell.", "The remaining notes are on the crystal's structure and ground state.", "The gap of a halide in r²SCAN is typically 25 to 35% too narrow, by our tests."], "structure": {"cell": {"a": 6.116, "c": 14.17}, "sites": [["K", "3a", 0, 0, 0], ["Na", "3a", 0, 0, 0.2313], ["Na", "3a", 0, 0, 0.7433], ["Sb", "3a", 0, 0, 0.515], ["F", "9b", 0.0382, 0.3394, 0.8123], ["F", "9b", 0.1055, 0.6971, 0.2812]], "relaxed_in": "r²SCAN", "starting_structure": "a calculated one from the Alexandria database"}, "values": {"refractive_index_at_long_wavelengths": 1.52, "electronic_permittivity": 2.31, "refractive_index_at_589_nm": 1.54, "refractive_index_at_589_nm_by_polarisation": {"across c": 1.55, "along c": 1.51}, "birefringence_at_long_wavelengths": 0.04, "birefringence_at_589_nm": 0.044, "abbe_number": 38, "onset_of_direct_absorption_at_1_per_μm_eV": 5.99, "onset_above_band_gap_eV": 0.06, "onset_of_direct_absorption_at_10_per_μm_eV": 6.16, "direct_absorption_at_589_nm_per_μm": 0, "efficiency_of_an_ideal_solar_cell_0.5_μm_thick_by_direct_absorption_percent": 0.0}, "ground_state": {"method": "r²SCAN", "program": "dft", "energy_above_hull_meV_per_atom": 35, "magnetic_order": "none"}, "notes_on_the_results": {"notes": ["Every transition is moved up by 0.87 eV, which makes the least direct gap 5.99 eV, as in HSE06. The band gap in HSE06 is 5.92 eV, and without phonons nothing is absorbed between the two.", "The transition across r²SCAN's least direct gap, at the zone-boundary point k = (0, 0, 1.5), is allowed: its Kane energy 2|p|²/m is 1.68 eV, as a mean over polarisations (0.00 across c and 5.0 along c).", "Some polarisation reaches 1 per μm at 5.99 eV, and at 6.15 eV all of them do, a spread of 0.16 eV. By axis, it is first reached at 6.15 eV across c and 5.99 eV along c.", "Up to 13 eV, the mean ε₂, smoothed by 0.1 eV, has 6 peaks, of which the lowest in energy and the most prominent are 3.6 at 6.4 eV, 2.5 at 7.1 eV, 2.0 at 9.9 eV and 1.2 at 11.1 eV."]}, "run_times": {"this_property": ["HSE06 single point with band energies (10 atoms, 50 k-points, bands at 4 k-points): 24 s on 16 vCPUs (Intel Xeon).", "r²SCAN single point with independent-particle optics (10 atoms, 5×5×5 k-mesh, 75 bands, k·p interpolation between the k-points): 42 s on 4 vCPUs (Intel Xeon).", "r²SCAN single point with independent-particle optics (10 atoms, 5×5×5 k-mesh, 1 k-point for the optics, 21 empty bands): 20 s on 4 vCPUs (Intel Xeon).", "Together these used 11 vCPU-minutes."]}}